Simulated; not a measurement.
{"subject": "A step of wet etching: the Si–O bond of Si(OH)₃–OSi(OH)₃, attacked in water by water, helped by H₂SO₄, with 3 further water molecules", "context": "The cluster is a free molecule that stands for one site of SiO₂, with no lattice to hold it. The etchant is met in hot sulfuric acid. Clusters and etchants are crossed systematically, so this needn't be a workable etch, and one step's rate isn't a film's etch rate.", "cluster_smiles": "O[Si](O)(O)[O:2][Si:1](O)(O)O", "etchant_smiles": "[OH2:3].OS(O)(=O)=O", "numbered_atoms": "1 is the centre, 2 leaves it, and 3 or an atom like it attacks. Protons on N, O, S and halogens are free to move, so the names are of the starting forms.", "total_charge": 0, "method": {"search": "A learned potential (OrbMol-v2), with a correction for the solvent that we fitted to DFT, searched at random for the complexes, intermediates and saddles, with protons passing directly or by way of the other molecules. It kept only paths on which the named etchant breaks the named bond, though a water may bind the centre too, and which leave the cluster's other bonds whole. So an attack by another of the molecules, on another bond or on a capping group may be faster. Most of that search ran on a quicker network that we taught to copy the potential, which then refined the lowest. All structures are closed shells, so no path by way of radicals, or of the solid's own electrons and holes, was searched.", "structures_and_vibrations": "B3LYP-D4 in PySCF, in a C-PCM continuum of water with SMD's radii (but at least 2 Å for metals), then converged the lowest candidates, followed each saddle downhill to both its ends by relaxations in short steps, and gave the vibrations, by differences of its forces. Its basis is def2-SVP on H to F, and def2-TZVP on heavier atoms without the main groups' f functions, with diffuse functions on N, chalcogens and halogens. Every structure, vibration and energy here is from DFT or beyond. ", "energies": "Final energies are single points by PySCF, in the def2-TZVPD basis with density fitting, in SMD's continuum of water at 25 °C, with SMD18's radii for Br and I and at least 2 Å for each metal. Elements past Kr have def2's scalar-relativistic core potentials, and there is no other relativity, no spin–orbit coupling and no counterpoise correction. The second continuum is C-PCM, with 1.2 times the van der Waals radii (1.32 Å for H, and at least 2.4 Å for metals) and no surface tensions. The values in a vacuum are on the same structures. There most ions with two or more negative charges don't bind their last electrons, which only the basis holds in. CCSD(T) is a composite estimate of its basis limit in a vacuum, with ωB97M-V's solvation energy added: Hartree–Fock in quadruple zeta, MP2's correlation extrapolated from triple and quadruple zeta (both by PySCF), and Psi4's DLPNO-CCSD(T) less its local MP2 in triple zeta, with its normal cut-offs, but for a tight one on pairs and looser ones on triples. The bases are jun-cc-pV(n+d)Z for H, B to F and Al to Cl, cc-pwCVnZ for the d block, and aug-cc-pwCVnZ less its highest diffuse shell for the heavier p block, with core potentials from Cu on. The d block's outer cores and the heavier p block's d shells are correlated, and other cores are frozen. On 14 small reactions of ours, the local approximation was 0.014 eV (0.6% of their mean size) from canonical CCSD(T) on average, and at most 0.04 eV (3%), and bound every complex a little too weakly.", "charges_and_bond_orders": "Charges, Wiberg's bond orders (both in intrinsic atomic orbitals) and frontier levels are ωB97M-V's in SMD. Atoms are numbered by their lines in that point's own structure, and angles are in degrees.", "free_energies": "A free energy adds to each method's energy the zero-point and thermal terms of a rigid rotor and harmonic oscillator, with Grimme's free-rotor entropy for soft modes, at 1 mol/L. Each state is the lowest arrangement that was found for it, with no symmetry number or entropy of conformers, so values are for one bond. Changes of conformer and of hydrogen bonds, the moves of protons away from an intermediate's centre or within the reactants' and products' complexes, and a metal's uptake of water are all taken to be fast.", "barriers_and_rates": "The barrier is the largest rise in free energy along the path, from the separate reactants, their complex, or any intermediate that is reached before that rise's top. B3LYP-D4, with estimated thermal terms, judges which minima off the path are so reached. But where such a minimum seemed deep enough to raise the barrier, and its way in lay within about 30 kJ/mol of that top, ωB97M-V at 25 °C settles it for all methods. Every method's barrier is along the path that is lowest by ωB97M-V, which needn't be its own lowest. Rates are Eyring's, with no tunnelling or recrossing. The continuum is that of pure water at 25 °C at every temperature, which is a rough stand-in for a hot or concentrated bath, and its own entropy is counted in the energy. Bringing molecules together costs a gas's entropy here, so a barrier from the separate reactants probably grows too fast with temperature, by roughly 15 kJ/mol in 100 K, and these rates give no reliable activation energy."}, "known_errors": "These calculations missed their check against measurements, in every method. On 31 measured rates of molecules in water, ωB97M-V's barriers are 13 kJ/mol (17%) off on average, which is over a hundredfold in rate. It orders 49 of 53 clearly different pairs of molecules' rates rightly, but its differences are about as far off as the measured ones are large. Against 19 etch rates of Si, Ge and their compounds, each taken as one site's barrier, it's 27 kJ/mol (30%) off, and orders only 16 of 21 clear pairs rightly, so it doesn't predict selectivities. Its 22 activation energies are 30 kJ/mol (51%) too low on average. No molecule tested an oxidation, fluoride's attack on Si, or any bond of Si or Ge but Si–O, and nothing tested HfO₂, ZrO₂, a low-k film or any III–V compound but AlN. For Si–O bonds, ωB97M-V's barriers are 13 kJ/mol (19%) too high on average for four methylsiloxanes with H₃O⁺ and OH⁻, but 30 (30%) too low against six etch rates of silica. Water's own path also runs in such a bath, so a barrier above water's doesn't mean that this etchant slows the step. In our own tests, three new searches in place of the one, with an earlier and less thorough way of following them up, moved 102 barriers by 4 kJ/mol (6%) on average, 13 of them by over 10, and by at most 26. Converging and vibrating the structures again in a triple-zeta basis on every atom moved 21 smaller cases' barriers by 1.2 kJ/mol (1.4%) on average, and by at most 4. The forces leave out the grid's response. Adding it, on a finer grid, moved 34 structures' free energies by 0.3 kJ/mol on average (0.4% of a typical barrier), and by at most 3.", "separate_reactants": {"about": "The zero of every level is the cluster alone at 1 mol/L, and the etchant together with its waters at 1 mol/L, each in the continuum. That leaves out the coming together of HSO₄⁻ and H₃O⁺ from a dilute bath, whose free energy is +13 kJ/mol by ωB97M-V at 1 mol/L, from three waters round each.", "cluster": {"centre": "Si6", "centre's_charge": 1.98, "centre's_neighbours": [{"atoms": "Si6–O5", "group": "O(Si), which leaves", "length_ang": 1.624, "bond_order": 0.7, "charge": -1.03, "hydrogen_bonds_accepted": 0}, {"atoms": "Si6–O7", "group": "OH", "length_ang": 1.631, "bond_order": 0.75, "charge": -0.92, "hydrogen_bonds_accepted": 0, "angle_from_the_leaving_atom": 113}, {"atoms": "Si6–O8", "group": "OH", "length_ang": 1.633, "bond_order": 0.75, "charge": -0.92, "hydrogen_bonds_accepted": 0, "angle_from_the_leaving_atom": 106}, {"atoms": "Si6–O9", "group": "OH", "length_ang": 1.634, "bond_order": 0.76, "charge": -0.92, "hydrogen_bonds_accepted": 0, "angle_from_the_leaving_atom": 110}], "highest_filled_eV": -11.518, "lowest_empty_eV": 0.468}, "etchant_with_its_waters": {"molecules": "HSO₄⁻ + H₃O⁺ + 3 H₂O", "highest_filled_eV": -10.392}}, "mechanism": "associative: the centre takes a new group, and the bond breaks afterwards", "lowest_path_found": [{"point": "the reactants' complex", "molecules": "Si₂H₆O₇ + HSO₄⁻ + H₃O⁺ + 3 H₂O", "free_energy_at_25_C_kJ_per_mol": {"ωB97M-V": 7.2, "PBE0-D3(BJ)": -3.1, "r²SCAN-D4": -3.3, "LC-ωPBE-D3(BJ)": 8.3, "ωB97M-V in C-PCM": 3.8}, "energy_without_thermal_terms_by_ωB97M-V_kJ_per_mol": -70.6, "centre": "Si6", "centre's_charge": 1.96, "centre's_neighbours": [{"atoms": "Si6–O5", "group": "O(Si), which leaves", "length_ang": 1.62, "bond_order": 0.71, "charge": -1.02, "hydrogen_bonds_accepted": 0}, {"atoms": "Si6–O7", "group": "OH", "length_ang": 1.625, "bond_order": 0.78, "charge": -0.93, "hydrogen_bonds_accepted": 0, "angle_from_the_leaving_atom": 114}, {"atoms": "Si6–O8", "group": "OH", "length_ang": 1.648, "bond_order": 0.71, "charge": -0.89, "hydrogen_bonds_accepted": 1, "angle_from_the_leaving_atom": 109}, {"atoms": "Si6–O9", "group": "OH", "length_ang": 1.631, "bond_order": 0.76, "charge": -0.91, "hydrogen_bonds_accepted": 0, "angle_from_the_leaving_atom": 105}]}, {"point": "saddle 1", "what": "Between the two ends of its descents, Si6–O10 forms.", "unstable_mode_per_cm": "108i", "that_mode_mostly_changes": ["Si6–O10"], "free_energy_at_25_C_kJ_per_mol": {"ωB97M-V": 54.0, "PBE0-D3(BJ)": 55.0, "r²SCAN-D4": 49.9, "LC-ωPBE-D3(BJ)": 56.3, "ωB97M-V in C-PCM": 51.2}, "energy_without_thermal_terms_by_ωB97M-V_kJ_per_mol": -20.2, "note": "By ωB97M-V, with the thermal terms, it lies under a neighbouring minimum, and so is no barrier from that side.", "centre": "Si6", "centre's_charge": 1.91, "centre's_neighbours": [{"atoms": "Si6–O5", "group": "O(Si), which leaves", "length_ang": 1.637, "bond_order": 0.68, "charge": -1.02, "hydrogen_bonds_accepted": 0}, {"atoms": "Si6–O7", "group": "OH", "length_ang": 1.693, "bond_order": 0.65, "charge": -0.89, "hydrogen_bonds_accepted": 1, "angle_from_the_leaving_atom": 101}, {"atoms": "Si6–O8", "group": "OH", "length_ang": 1.641, "bond_order": 0.76, "charge": -0.9, "hydrogen_bonds_accepted": 0, "angle_from_the_leaving_atom": 115}, {"atoms": "Si6–O9", "group": "OH", "length_ang": 1.67, "bond_order": 0.68, "charge": -0.85, "hydrogen_bonds_accepted": 1, "angle_from_the_leaving_atom": 119}, {"atoms": "Si6–O10", "group": "OH₂", "length_ang": 2.198, "bond_order": 0.25, "charge": -0.73, "hydrogen_bonds_accepted": 0, "angle_from_the_leaving_atom": 81}]}, {"point": "intermediate 1", "what": "an adduct", "molecules": "Si₂H₈O₈ + HSO₄⁻ + H₃O⁺ + 2 H₂O", "free_energy_at_25_C_kJ_per_mol": {"ωB97M-V": 56.0, "PBE0-D3(BJ)": 54.9, "r²SCAN-D4": 50.3, "LC-ωPBE-D3(BJ)": 56.4, "ωB97M-V in C-PCM": 51.2}, "energy_without_thermal_terms_by_ωB97M-V_kJ_per_mol": -22.9, "centre": "Si6", "centre's_charge": 1.89, "centre's_neighbours": [{"atoms": "Si6–O5", "group": "O(Si), which leaves", "length_ang": 1.652, "bond_order": 0.66, "charge": -1.02, "hydrogen_bonds_accepted": 0}, {"atoms": "Si6–O7", "group": "OH", "length_ang": 1.73, "bond_order": 0.61, "charge": -0.9, "hydrogen_bonds_accepted": 1, "angle_from_the_leaving_atom": 97}, {"atoms": "Si6–O8", "group": "OH", "length_ang": 1.658, "bond_order": 0.73, "charge": -0.91, "hydrogen_bonds_accepted": 0, "angle_from_the_leaving_atom": 117}, {"atoms": "Si6–O9", "group": "OH", "length_ang": 1.683, "bond_order": 0.66, "charge": -0.85, "hydrogen_bonds_accepted": 1, "angle_from_the_leaving_atom": 120}, {"atoms": "Si6–O10", "group": "OH₂", "length_ang": 1.957, "bond_order": 0.36, "charge": -0.7, "hydrogen_bonds_accepted": 0, "angle_from_the_leaving_atom": 85}]}, {"point": "saddle 2", "what": "Between the two ends of its descents, H33 moves from O15 to O5.", "unstable_mode_per_cm": "626i", "that_mode_mostly_changes": ["O5–H33", "O15–H33"], "free_energy_at_25_C_kJ_per_mol": {"ωB97M-V": 70.8, "PBE0-D3(BJ)": 73.2, "r²SCAN-D4": 65.7, "LC-ωPBE-D3(BJ)": 73.0, "ωB97M-V in C-PCM": 61.2}, "energy_without_thermal_terms_by_ωB97M-V_kJ_per_mol": 7.7, "centre": "Si6", "centre's_charge": 1.88, "centre's_neighbours": [{"atoms": "Si6–O5", "group": "O(Si), which leaves", "length_ang": 1.835, "bond_order": 0.46, "charge": -0.93, "hydrogen_bonds_accepted": 1}, {"atoms": "Si6–O7", "group": "OH", "length_ang": 1.647, "bond_order": 0.73, "charge": -0.91, "hydrogen_bonds_accepted": 1, "angle_from_the_leaving_atom": 91}, {"atoms": "Si6–O8", "group": "OH", "length_ang": 1.657, "bond_order": 0.73, "charge": -0.91, "hydrogen_bonds_accepted": 0, "angle_from_the_leaving_atom": 92}, {"atoms": "Si6–O9", "group": "OH", "length_ang": 1.644, "bond_order": 0.75, "charge": -0.93, "hydrogen_bonds_accepted": 0, "angle_from_the_leaving_atom": 94}, {"atoms": "Si6–O18", "group": "OH₂", "length_ang": 1.926, "bond_order": 0.38, "charge": -0.69, "hydrogen_bonds_accepted": 0, "angle_from_the_leaving_atom": 176}], "other_changing_bonds": [{"atoms": "O5–H33", "length_ang": 1.249, "bond_order": 0.36}, {"atoms": "O15–H33", "length_ang": 1.17, "bond_order": 0.46}]}, {"point": "intermediate 2", "what": "an adduct", "molecules": "Si₂H₉O₈⁺ + HSO₄⁻ + 3 H₂O", "free_energy_at_25_C_kJ_per_mol": {"ωB97M-V": 69.9, "PBE0-D3(BJ)": 73.0, "r²SCAN-D4": 68.2, "LC-ωPBE-D3(BJ)": 72.9, "ωB97M-V in C-PCM": 62.0}, "energy_without_thermal_terms_by_ωB97M-V_kJ_per_mol": -1.0, "centre": "Si6", "centre's_charge": 1.89, "centre's_neighbours": [{"atoms": "Si6–O5", "group": "OH(Si), which leaves", "length_ang": 1.961, "bond_order": 0.35, "charge": -0.85, "hydrogen_bonds_accepted": 0}, {"atoms": "Si6–O7", "group": "OH", "length_ang": 1.642, "bond_order": 0.73, "charge": -0.91, "hydrogen_bonds_accepted": 1, "angle_from_the_leaving_atom": 86}, {"atoms": "Si6–O8", "group": "OH", "length_ang": 1.648, "bond_order": 0.74, "charge": -0.91, "hydrogen_bonds_accepted": 0, "angle_from_the_leaving_atom": 89}, {"atoms": "Si6–O9", "group": "OH", "length_ang": 1.635, "bond_order": 0.77, "charge": -0.93, "hydrogen_bonds_accepted": 0, "angle_from_the_leaving_atom": 92}, {"atoms": "Si6–O18", "group": "OH₂", "length_ang": 1.84, "bond_order": 0.44, "charge": -0.7, "hydrogen_bonds_accepted": 0, "angle_from_the_leaving_atom": 177}]}, {"point": "saddle 3", "what": "Between the two ends of its descents, Si6–O5 breaks and H34 moves from O18 to O10.", "unstable_mode_per_cm": "146i", "that_mode_mostly_changes": ["O5–Si6", "O10–H34"], "free_energy_at_25_C_kJ_per_mol": {"ωB97M-V": 70.4, "PBE0-D3(BJ)": 72.9, "r²SCAN-D4": 67.4, "LC-ωPBE-D3(BJ)": 74.4, "ωB97M-V in C-PCM": 64.9}, "energy_without_thermal_terms_by_ωB97M-V_kJ_per_mol": 5.8, "centre": "Si6", "centre's_charge": 1.91, "centre's_neighbours": [{"atoms": "Si6–O5", "group": "OH(Si), which leaves", "length_ang": 2.254, "bond_order": 0.21, "charge": -0.87, "hydrogen_bonds_accepted": 0}, {"atoms": "Si6–O7", "group": "OH", "length_ang": 1.633, "bond_order": 0.75, "charge": -0.91, "hydrogen_bonds_accepted": 1, "angle_from_the_leaving_atom": 82}, {"atoms": "Si6–O8", "group": "OH", "length_ang": 1.637, "bond_order": 0.76, "charge": -0.91, "hydrogen_bonds_accepted": 0, "angle_from_the_leaving_atom": 84}, {"atoms": "Si6–O9", "group": "OH", "length_ang": 1.622, "bond_order": 0.79, "charge": -0.92, "hydrogen_bonds_accepted": 0, "angle_from_the_leaving_atom": 86}, {"atoms": "Si6–O18", "group": "OH₂", "length_ang": 1.77, "bond_order": 0.5, "charge": -0.72, "hydrogen_bonds_accepted": 0, "angle_from_the_leaving_atom": 176}], "other_changing_bonds": [{"atoms": "O10–H34", "length_ang": 1.358, "bond_order": 0.29}, {"atoms": "O18–H34", "length_ang": 1.094, "bond_order": 0.54}]}, {"point": "the products' complex", "molecules": "2 SiH₄O₄ + HSO₄⁻ + H₃O⁺ + 2 H₂O", "free_energy_at_25_C_kJ_per_mol": {"PBE0-D3(BJ)": 28.5, "r²SCAN-D4": 26.6, "LC-ωPBE-D3(BJ)": 38.9, "ωB97M-V in C-PCM": 35.3}, "energy_without_thermal_terms_by_ωB97M-V_kJ_per_mol": -37.2, "centre": "Si6", "centre's_charge": 1.95, "centre's_neighbours": [{"atoms": "Si6–O5", "group": "OH(Si), which leaves", "length_ang": 3.49, "bond_order": 0, "charge": -0.9, "hydrogen_bonds_accepted": 1}, {"atoms": "Si6–O7", "group": "OH", "length_ang": 1.639, "bond_order": 0.73, "charge": -0.9, "hydrogen_bonds_accepted": 1}, {"atoms": "Si6–O8", "group": "OH", "length_ang": 1.631, "bond_order": 0.76, "charge": -0.91, "hydrogen_bonds_accepted": 0}, {"atoms": "Si6–O9", "group": "OH", "length_ang": 1.633, "bond_order": 0.76, "charge": -0.93, "hydrogen_bonds_accepted": 0}, {"atoms": "Si6–O10", "group": "OH", "length_ang": 1.638, "bond_order": 0.73, "charge": -0.9, "hydrogen_bonds_accepted": 1}]}], "barrier": {"at_25_C_kJ_per_mol": {"ωB97M-V": 70.8, "PBE0-D3(BJ)": 76.3, "r²SCAN-D4": 71.6, "LC-ωPBE-D3(BJ)": 74.4, "ωB97M-V in C-PCM": 64.9}, "range_over_the_methods_kJ_per_mol": 11.4, "that_range_as_percent_of_ωB97M-V's_barrier": 16, "by_ωB97M-V_it_runs": "from the separate reactants to saddle 2", "its_parts_by_ωB97M-V_kJ_per_mol": {"energy_in_a_vacuum": -46.7, "the_continuum": 54.4, "zero_point_energy": 3.9, "thermal_enthalpy": -2.6, "minus_T_times_entropy": 61.8}, "the_same_rise_by_the_structures'_B3LYP-D4_kJ_per_mol": 73.8}, "rates": [{"celsius": 25, "barrier_by_ωB97M-V_kJ_per_mol": 70.8, "log10_of_the_rate_per_second_with_1_mol_per_L_of_etchant_with_its_parts_together": {"ωB97M-V": 0.4, "PBE0-D3(BJ)": -0.6, "r²SCAN-D4": 0.3, "LC-ωPBE-D3(BJ)": -0.2, "ωB97M-V in C-PCM": 1.4}}, {"celsius": 80, "barrier_by_ωB97M-V_kJ_per_mol": 82.3, "log10_of_the_rate_per_second_with_1_mol_per_L_of_etchant_with_its_parts_together": {"ωB97M-V": 0.7, "PBE0-D3(BJ)": 0.3, "r²SCAN-D4": 1.1, "LC-ωPBE-D3(BJ)": 0.2, "ωB97M-V in C-PCM": 1.6}}, {"celsius": 160, "barrier_by_ωB97M-V_kJ_per_mol": 99.0, "log10_of_the_rate_per_second_with_1_mol_per_L_of_etchant_with_its_parts_together": {"ωB97M-V": 1.0, "PBE0-D3(BJ)": 0.7, "r²SCAN-D4": 1.4, "LC-ωPBE-D3(BJ)": 0.6, "ωB97M-V in C-PCM": 1.7}}], "another_path": {"mechanism": "associative: the centre takes a new group, and the bond breaks afterwards", "points": ["the reactants' complex", "saddle 1", "intermediate 1", "saddle 2", "intermediate 2", {"point": "saddle 4", "what": "Between the two ends of its descents, H23 moves from O8 to O16.", "unstable_mode_per_cm": "536i", "that_mode_mostly_changes": ["O16–H23", "O8–H23"], "free_energy_at_25_C_kJ_per_mol": {"ωB97M-V": 67.3, "PBE0-D3(BJ)": 68.5, "r²SCAN-D4": 60.1, "LC-ωPBE-D3(BJ)": 67.5, "ωB97M-V in C-PCM": 60.9}, "energy_without_thermal_terms_by_ωB97M-V_kJ_per_mol": 2.9, "note": "By ωB97M-V, with the thermal terms, it lies under a neighbouring minimum, and so is no barrier from that side.", "centre": "Si6", "centre's_charge": 1.89, "centre's_neighbours": [{"atoms": "Si6–O5", "group": "OH(Si), which leaves", "length_ang": 1.88, "bond_order": 0.39, "charge": -0.85, "hydrogen_bonds_accepted": 0}, {"atoms": "Si6–O7", "group": "OH", "length_ang": 1.647, "bond_order": 0.73, "charge": -0.9, "hydrogen_bonds_accepted": 0, "angle_from_the_leaving_atom": 85}, {"atoms": "Si6–O8", "group": "OH₂", "length_ang": 1.819, "bond_order": 0.49, "charge": -0.77, "hydrogen_bonds_accepted": 0, "angle_from_the_leaving_atom": 176}, {"atoms": "Si6–O9", "group": "OH", "length_ang": 1.648, "bond_order": 0.75, "charge": -0.91, "hydrogen_bonds_accepted": 0, "angle_from_the_leaving_atom": 88}, {"atoms": "Si6–O17", "group": "OH", "length_ang": 1.675, "bond_order": 0.67, "charge": -0.86, "hydrogen_bonds_accepted": 1, "angle_from_the_leaving_atom": 87}], "other_changing_bonds": [{"atoms": "O8–H23", "length_ang": 1.185, "bond_order": 0.44}, {"atoms": "O16–H23", "length_ang": 1.237, "bond_order": 0.39}]}, {"point": "intermediate 3", "what": "an adduct", "molecules": "Si₂H₈O₈ + HSO₄⁻ + H₃O⁺ + 2 H₂O", "free_energy_at_25_C_kJ_per_mol": {"ωB97M-V": 70.5, "PBE0-D3(BJ)": 70.3, "r²SCAN-D4": 64.5, "LC-ωPBE-D3(BJ)": 72.8, "ωB97M-V in C-PCM": 65.4}, "energy_without_thermal_terms_by_ωB97M-V_kJ_per_mol": -7.8, "centre": "Si6", "centre's_charge": 1.9, "centre's_neighbours": [{"atoms": "Si6–O5", "group": "OH(Si), which leaves", "length_ang": 2.051, "bond_order": 0.28, "charge": -0.84, "hydrogen_bonds_accepted": 0}, {"atoms": "Si6–O7", "group": "OH", "length_ang": 1.663, "bond_order": 0.7, "charge": -0.89, "hydrogen_bonds_accepted": 1, "angle_from_the_leaving_atom": 82}, {"atoms": "Si6–O8", "group": "OH", "length_ang": 1.668, "bond_order": 0.7, "charge": -0.88, "hydrogen_bonds_accepted": 1, "angle_from_the_leaving_atom": 81}, {"atoms": "Si6–O9", "group": "OH", "length_ang": 1.692, "bond_order": 0.68, "charge": -0.94, "hydrogen_bonds_accepted": 0, "angle_from_the_leaving_atom": 176}, {"atoms": "Si6–O18", "group": "OH", "length_ang": 1.677, "bond_order": 0.67, "charge": -0.85, "hydrogen_bonds_accepted": 1, "angle_from_the_leaving_atom": 82}]}, {"point": "saddle 5", "what": "Between the two ends of its descents, Si6–O5 breaks.", "unstable_mode_per_cm": "80i", "that_mode_mostly_changes": ["O5–Si6"], "free_energy_at_25_C_kJ_per_mol": {"ωB97M-V": 74.6, "PBE0-D3(BJ)": 75.8, "r²SCAN-D4": 69.1, "LC-ωPBE-D3(BJ)": 77.4, "ωB97M-V in C-PCM": 72.5}, "energy_without_thermal_terms_by_ωB97M-V_kJ_per_mol": 1.2, "centre": "Si6", "centre's_charge": 1.92, "centre's_neighbours": [{"atoms": "Si6–O5", "group": "OH(Si), which leaves", "length_ang": 2.192, "bond_order": 0.22, "charge": -0.85, "hydrogen_bonds_accepted": 0}, {"atoms": "Si6–O7", "group": "OH", "length_ang": 1.655, "bond_order": 0.72, "charge": -0.89, "hydrogen_bonds_accepted": 1, "angle_from_the_leaving_atom": 80}, {"atoms": "Si6–O8", "group": "OH", "length_ang": 1.66, "bond_order": 0.71, "charge": -0.87, "hydrogen_bonds_accepted": 1, "angle_from_the_leaving_atom": 79}, {"atoms": "Si6–O9", "group": "OH", "length_ang": 1.678, "bond_order": 0.7, "charge": -0.93, "hydrogen_bonds_accepted": 0, "angle_from_the_leaving_atom": 177}, {"atoms": "Si6–O18", "group": "OH", "length_ang": 1.669, "bond_order": 0.68, "charge": -0.85, "hydrogen_bonds_accepted": 1, "angle_from_the_leaving_atom": 80}]}, "the products' complex"], "barrier_at_25_C_kJ_per_mol": {"ωB97M-V": 74.6, "PBE0-D3(BJ)": 78.8, "r²SCAN-D4": 72.4, "LC-ωPBE-D3(BJ)": 77.4, "ωB97M-V in C-PCM": 72.5}}, "net_reaction": {"about": "That bond's reaction with the neutral reagent, between separate molecules in the continuum with no explicit water, each at 1 mol/L but for water, which is pure. Against eight measured equilibria, ωB97M-V's net reactions are 28 kJ/mol (109%) too favourable for the four in which HF replaces a borate's OH, and 6 (47%) off on average for the rest.", "smiles": "O + O[Si](O)(O)O[Si](O)(O)O >> O[Si](O)(O)O + O[Si](O)(O)O", "free_energy_at_25_C_kJ_per_mol": {"ωB97M-V": 0.0, "PBE0-D3(BJ)": 0.2, "r²SCAN-D4": -0.7, "LC-ωPBE-D3(BJ)": 1.8, "CCSD(T)": 1.7, "ωB97M-V in C-PCM": 1.0}, "energy_without_thermal_terms_by_ωB97M-V_kJ_per_mol": 18.4}, "other_saddles_or_held_points": {"about": "These are the structures' own B3LYP-D4 energies, with no thermal terms, above the reactants' complex. None is on the paths above.", "list": [{"between": ["the reactants' complex", "an adduct"], "is_a_saddle": true, "energy_kJ_per_mol": 48.5, "changing_bonds_ang": ["Si–O 2.09", "O–H 1.44", "O–H 1.07"]}, {"between": ["intermediate 3", "an adduct"], "is_a_saddle": true, "energy_kJ_per_mol": 90.4, "changing_bonds_ang": ["O–H 1.21", "O–H 1.21"]}, {"between": ["intermediate 1", "an adduct"], "is_a_saddle": true, "energy_kJ_per_mol": 95.9, "changing_bonds_ang": ["O–H 1.17", "O–H 1.24"]}, {"between": ["intermediate 3", "intermediate 1"], "is_a_saddle": true, "energy_kJ_per_mol": 102.6, "changing_bonds_ang": ["O–H 1.25", "O–H 1.17", "O–H 1.10", "O–H 1.34"]}, {"between": ["the products' complex", "intermediate 1"], "is_a_saddle": true, "energy_kJ_per_mol": 110.5, "changing_bonds_ang": ["O–Si 1.88", "O–H 1.23", "O–H 1.20", "O–H 1.07", "O–H 1.41"]}]}, "starts_in_the_search": 9263, "series": ["Si–OSi(OH)₃, with OH or F on the centre, in which what changes is the number of F groups on the centre", "Si(OH)–OSi(OH)₃, with OH or OSi(OH)₃ on the centre, in which what changes is the number of OSi(OH)₃ groups on the centre", "Si(OH)₃ bound to another Si through O, in which what changes is the group that leaves", "Si(OH)₃ bound to a glass's dopant through O, in which what changes is the group that leaves", "Si–OSi(OH)₃, with OH or CH₃ on the centre, in which what changes is the number of CH₃ groups on the centre", "M(OH)₃–OM(OH)₃, in which what changes is the element M", "M(OH)₃–OSi(OH)₃, in which what changes is the element M", "Si(OH)₃–OSi(OH)₃ with each etchant"], "structures_ang": {"the separate cluster": ["O -1.557 0.473 2.389", "Si -0.546 -0.387 1.442", "O -1.241 -1.705 0.764", "O 0.661 -0.760 2.476", "O -0.027 0.503 0.187", "Si 0.542 0.548 -1.333", "O -0.601 0.223 -2.450", "O 1.672 -0.627 -1.416", "O 1.112 2.045 -1.658", "H -2.380 0.815 2.008", "H -1.608 -2.391 1.341", "H 1.400 -1.299 2.157", "H -1.300 0.872 -2.620", "H 2.145 -0.771 -2.250", "H 1.728 2.463 -1.038"], "the reactants' complex": ["O 0.361 -1.538 -2.513", "Si 0.158 0.073 -2.630", "O 1.342 0.862 -1.813", "O 0.114 0.513 -4.200", "O -1.279 0.563 -2.051", "Si -2.431 0.573 -0.911", "O -2.867 -0.911 -0.412", "O -1.882 1.418 0.394", "O -3.718 1.286 -1.615", "O 0.546 2.503 0.195", "O 1.219 -2.118 -0.002", "S 2.591 -1.746 0.401", "O 2.498 -1.245 1.898", "O 3.080 -0.621 -0.402", "O 3.493 -2.874 0.460", "O 1.262 1.027 2.323", "O -1.156 0.141 2.541", "O -1.114 -2.120 1.346", "H 0.658 -1.877 -1.635", "H 2.019 0.327 -1.323", "H 0.895 0.354 -4.751", "H -2.271 -1.416 0.191", "H -1.047 1.955 0.286", "H -4.537 1.386 -1.108", "H 0.735 3.447 0.078", "H 0.904 2.037 -0.601", "H -1.120 -0.821 2.182", "H 2.031 -0.351 1.992", "H 1.675 1.536 3.039", "H 1.114 1.658 1.565", "H -1.295 -2.956 1.802", "H -1.554 0.673 1.772", "H -0.229 -2.211 0.911", "H -0.193 0.471 2.588"], "saddle 1": ["O 0.493 1.618 -1.782", "Si 1.469 2.077 -0.542", "O 3.022 2.314 -0.987", "O 0.847 3.519 -0.112", "O 1.418 0.947 0.610", "Si 0.594 -0.026 1.636", "O -0.311 1.106 2.511", "O 1.475 -0.663 2.865", "O -0.750 -0.840 1.071", "O 1.602 -1.561 0.429", "O -1.212 -2.538 -0.811", "S -1.038 -1.751 -2.178", "O -1.098 -2.776 -3.195", "O -2.147 -0.790 -2.248", "O 0.265 -1.068 -2.089", "O -2.460 2.047 1.100", "O 0.708 -4.109 0.707", "O -2.098 1.676 -1.365", "H 0.452 0.647 -1.984", "H 3.620 1.553 -1.040", "H 1.326 4.078 0.517", "H 0.186 1.782 2.995", "H 2.163 -1.301 2.630", "H -1.598 -0.515 1.414", "H 1.377 -1.412 -0.511", "H 1.340 -2.504 0.599", "H -1.044 -1.905 -0.032", "H -2.213 0.706 -1.617", "H -2.631 2.987 1.269", "H -1.672 1.807 1.653", "H 1.282 -4.788 0.321", "H 0.004 -3.968 0.047", "H -2.248 1.806 -0.333", "H -1.123 1.845 -1.547"], "intermediate 1": ["O 0.213 2.929 -0.846", "Si 1.563 1.969 -0.829", "O 1.595 1.218 -2.269", "O 2.819 2.995 -0.665", "O 1.513 0.902 0.375", "Si 0.724 -0.077 1.447", "O -0.114 1.176 2.296", "O 1.597 -0.673 2.725", "O -0.717 -0.825 1.003", "O 1.571 -1.542 0.465", "O -1.252 -2.395 -0.945", "S -0.812 -1.684 -2.287", "O -1.006 -2.681 -3.314", "O -1.667 -0.502 -2.451", "O 0.601 -1.299 -2.095", "O -2.576 1.324 1.329", "O 0.576 -3.946 0.952", "O -2.088 1.709 -1.127", "H 0.097 3.583 -0.138", "H 1.227 0.304 -2.308", "H 3.707 2.640 -0.511", "H 0.410 1.961 2.510", "H 1.389 -0.241 3.566", "H -1.536 -0.357 1.245", "H 1.385 -1.483 -0.502", "H 1.274 -2.465 0.724", "H -1.059 -1.789 -0.141", "H -1.902 0.824 -1.576", "H -3.295 1.783 1.789", "H -1.728 1.512 1.815", "H 1.153 -4.699 0.748", "H -0.088 -3.937 0.241", "H -2.357 1.547 -0.138", "H -1.217 2.219 -1.090"], "saddle 2": ["O 0.551 2.277 1.202", "Si -0.346 2.344 -0.179", "O -1.582 3.391 -0.049", "O 0.502 2.807 -1.486", "O -0.904 0.795 -0.330", "Si -0.118 -0.709 -1.026", "O 1.165 0.172 -1.564", "O -1.397 -0.983 -2.043", "O -0.016 -1.482 0.421", "O 3.449 -0.973 -2.419", "O -2.684 -0.035 2.988", "S -3.443 0.857 1.956", "O -4.841 0.654 2.207", "O -2.937 2.213 2.077", "O -3.087 0.301 0.587", "O -0.148 0.118 2.711", "O 2.886 -3.206 -0.825", "O 0.574 -2.348 -1.764", "H 0.940 3.087 1.568", "H -2.187 3.230 0.704", "H 1.018 2.052 -1.841", "H 1.986 -0.268 -1.907", "H -2.048 -0.269 -2.092", "H -0.087 -0.935 1.232", "H 3.472 -1.776 -1.856", "H 4.219 -0.450 -2.151", "H -1.658 0.056 2.918", "H 1.430 -2.715 -1.386", "H 0.189 0.968 2.334", "H 0.384 -0.077 3.498", "H 3.136 -4.118 -1.046", "H 2.980 -3.137 0.139", "H -2.030 0.560 0.157", "H 0.635 -2.399 -2.732"], "intermediate 2": ["O 0.678 2.096 1.022", "Si -0.463 2.208 -0.154", "O -1.673 3.208 0.237", "O 0.099 2.690 -1.595", "O -1.037 0.637 -0.241", "Si -0.225 -0.957 -1.045", "O 0.921 0.061 -1.635", "O -1.608 -1.192 -1.909", "O -0.012 -1.643 0.423", "O 2.831 -3.130 -1.308", "O -2.373 0.016 3.501", "S -3.286 0.834 2.499", "O -4.622 0.687 3.029", "O -2.778 2.209 2.496", "O -3.118 0.204 1.172", "O 0.102 -0.040 2.666", "O 3.423 -0.706 -2.422", "O 0.438 -2.492 -1.813", "H 1.137 2.892 1.331", "H -2.146 2.998 1.079", "H 0.622 1.988 -2.032", "H 1.790 -0.272 -1.963", "H -2.266 -0.483 -1.884", "H -0.013 -1.075 1.228", "H 3.029 -3.174 -0.359", "H 3.247 -2.295 -1.632", "H -1.401 0.019 3.206", "H 1.399 -2.803 -1.569", "H 0.425 0.794 2.251", "H 0.759 -0.289 3.335", "H 3.593 -0.745 -3.377", "H 4.092 -0.097 -2.070", "H -1.882 0.446 0.305", "H 0.317 -2.595 -2.772"], "saddle 3": ["O 0.762 2.037 1.451", "Si -0.283 2.154 0.180", "O -1.435 3.267 0.442", "O 0.446 2.559 -1.215", "O -0.913 0.634 0.072", "Si 0.103 -1.218 -0.712", "O 1.266 -0.138 -1.096", "O -1.205 -1.300 -1.693", "O 0.036 -1.767 0.813", "O 1.749 -2.784 -3.611", "O -2.440 0.203 3.794", "S -3.299 0.988 2.714", "O -4.652 0.919 3.224", "O -2.748 2.346 2.649", "O -3.116 0.274 1.438", "O 0.036 -0.100 2.983", "O 3.230 -0.635 -2.922", "O 0.784 -2.718 -1.361", "H 1.216 2.828 1.779", "H -1.991 3.096 1.239", "H 0.979 1.822 -1.570", "H 1.999 -0.379 -1.715", "H -1.778 -0.520 -1.700", "H -0.006 -1.149 1.582", "H 2.346 -1.993 -3.561", "H 1.100 -2.596 -4.309", "H -1.473 0.109 3.503", "H 1.350 -3.243 -0.771", "H 0.415 0.725 2.594", "H 0.645 -0.379 3.684", "H 3.354 0.130 -3.509", "H 4.117 -0.848 -2.588", "H -1.763 0.454 0.575", "H 1.171 -2.779 -2.382"], "the products' complex": ["O 0.131 2.154 0.416", "Si 0.328 2.172 -1.215", "O -1.018 1.605 -1.968", "O 0.724 3.683 -1.672", "O 1.515 1.171 -1.699", "Si -0.117 -1.914 -1.679", "O -1.516 -1.060 -1.691", "O -0.575 -3.433 -2.057", "O 0.933 -1.355 -2.797", "O 0.644 -1.836 -0.230", "O -1.480 0.401 1.826", "S -0.947 -0.656 2.891", "O -0.604 -1.863 2.134", "O 0.227 0.010 3.469", "O -2.005 -0.876 3.856", "O 1.998 1.239 2.047", "O 2.801 -0.294 0.191", "O -3.280 -0.574 0.325", "H -0.512 1.530 0.831", "H -1.811 2.161 -2.036", "H 0.188 4.433 -1.370", "H -1.430 -0.090 -1.860", "H 0.041 -4.162 -1.890", "H 1.254 -0.442 -2.637", "H 2.109 -0.996 0.065", "H 0.141 -1.860 0.625", "H 2.424 0.570 1.387", "H -2.247 0.000 1.249", "H 1.387 1.784 1.466", "H 1.361 0.711 2.641", "H 3.670 -0.723 0.153", "H 2.131 0.769 -1.038", "H -3.733 -1.349 0.694", "H -2.734 -0.911 -0.426"], "saddle 4": ["O 1.992 2.832 -0.024", "Si 2.096 1.372 0.698", "O 2.610 0.155 -0.227", "O 3.211 1.487 1.881", "O 0.626 1.007 1.438", "Si -1.028 0.784 0.572", "O -0.227 1.289 -0.776", "O -2.600 0.441 -0.274", "O -1.663 1.913 1.592", "O -0.522 0.071 -3.216", "O -0.687 -3.135 -1.393", "S 0.719 -2.832 -1.112", "O 1.624 -3.928 -1.378", "O 1.132 -1.560 -1.735", "O 0.838 -2.604 0.456", "O -2.512 -1.225 -2.029", "O -0.967 -0.814 1.071", "O 0.566 0.482 3.918", "H 1.248 2.914 -0.644", "H 2.018 -0.398 -0.790", "H 3.221 2.272 2.449", "H -0.487 0.997 -1.677", "H -2.591 -0.395 -1.114", "H -2.624 2.027 1.572", "H -3.074 1.206 -0.640", "H 0.185 -1.894 0.753", "H -0.269 0.359 -4.106", "H -1.933 -0.757 -2.689", "H -1.797 -1.310 0.993", "H -1.934 -1.972 -1.720", "H 0.171 -0.556 -2.906", "H 0.630 0.798 2.450", "H 1.157 -0.254 4.147", "H 0.870 1.228 4.460"], "intermediate 3": ["O 2.427 -0.901 -0.245", "Si 0.993 -1.561 0.162", "O 0.910 -1.947 1.750", "O 0.758 -2.793 -0.864", "O -0.206 -0.426 -0.009", "Si -2.213 -0.564 -0.404", "O -1.881 -2.189 -0.287", "O -2.300 0.298 1.022", "O -3.851 -0.614 -0.827", "O -0.434 0.215 3.055", "O 2.232 3.670 1.215", "S 1.709 2.329 1.340", "O 1.021 2.273 2.747", "O 2.731 1.279 1.308", "O 0.630 2.035 0.359", "O 0.337 1.700 -2.256", "O 2.327 0.236 -2.788", "O -1.754 0.258 -1.793", "H 2.696 -0.117 0.299", "H 1.557 -2.548 2.151", "H -0.186 -3.037 -0.932", "H -2.623 -2.770 -0.510", "H -3.187 0.618 1.245", "H -4.455 -1.061 -0.217", "H 0.068 -0.590 2.812", "H 0.441 1.412 2.875", "H -1.152 0.264 2.376", "H -2.499 0.488 -2.372", "H 1.134 1.081 -2.530", "H 0.555 2.027 -1.340", "H 2.477 -0.248 -1.943", "H 2.160 -0.448 -3.456", "H 0.066 0.521 0.183", "H -0.488 1.111 -2.126"], "saddle 5": ["O 2.443 -0.945 -0.290", "Si 1.034 -1.603 0.206", "O 1.102 -2.145 1.745", "O 0.712 -2.763 -0.890", "O -0.183 -0.487 0.204", "Si -2.270 -0.654 -0.445", "O -1.925 -2.243 -0.136", "O -2.433 0.339 0.875", "O -3.844 -0.727 -1.023", "O -0.938 0.986 3.071", "O 2.163 3.484 1.767", "S 1.917 2.117 1.358", "O 1.528 1.268 2.619", "O 3.095 1.444 0.811", "O 0.745 2.004 0.450", "O 0.438 1.577 -2.151", "O 2.403 0.144 -2.816", "O -1.607 0.023 -1.819", "H 2.787 -0.132 0.161", "H 1.777 -2.798 1.984", "H -0.231 -3.016 -0.895", "H -2.637 -2.861 -0.362", "H -3.316 0.728 0.974", "H -4.527 -1.087 -0.440", "H -1.447 0.740 2.258", "H 0.499 1.208 2.792", "H -1.362 1.790 3.410", "H -2.259 0.193 -2.519", "H 1.241 0.990 -2.478", "H 0.664 1.885 -1.229", "H 2.523 -0.376 -1.986", "H 2.195 -0.504 -3.507", "H 0.078 0.462 0.339", "H -0.363 0.958 -2.036"]}, "run_times": ["search by a learned potential (OrbMol-v2) plus a model of solvation (34 atoms): 1,100 s on 32 vCPUs (AMD EPYC).", "convergence of saddles, with the descents to their ends, by B3LYP-D4 in C-PCM water, in PySCF, 16 runs (34 atoms): 158 to 1,523 s each on 16 vCPUs (AMD EPYC, Intel Xeon).", "relaxation of the lowest candidates by B3LYP-D4 in C-PCM water, in PySCF, 7 runs (34 atoms): 73 to 1,151 s each on 16 vCPUs (AMD EPYC, Intel Xeon).", "vibrations by B3LYP-D4 in C-PCM water, in PySCF, 22 runs (34 atoms): 654 to 1,112 s each on 32 vCPUs (AMD EPYC, Intel Xeon).", "def2-TZVPD single points in PySCF, in four functionals in SMD water, and in ωB97M-V also in C-PCM and a vacuum, 11 runs (34 atoms): 647 to 1,218 s each on 16 vCPUs (AMD EPYC, Intel Xeon).", "search by a learned potential (OrbMol-v2) plus a model of solvation, 2 runs (15 to 19 atoms): 152 to 861 s each on 16 vCPUs (AMD EPYC).", "relaxation of the lowest candidates by B3LYP-D4 in C-PCM water, in PySCF, 2 runs (15 to 19 atoms): 231 to 308 s each on 8 vCPUs (AMD EPYC, Intel Xeon).", "vibrations by B3LYP-D4 in C-PCM water, in PySCF, 2 runs (15 to 19 atoms): 172 to 285 s each on 16 vCPUs (AMD EPYC).", "search by a learned potential (OrbMol-v2) plus a model of solvation, 2 runs (3 to 9 atoms): 10 to 208 s each on 4 vCPUs (AMD EPYC).", "relaxation of the lowest candidates by B3LYP-D4 in C-PCM water, in PySCF, 2 runs (3 to 9 atoms): 17 to 57 s each on 4 vCPUs (AMD EPYC).", "vibrations by B3LYP-D4 in C-PCM water, in PySCF, 2 runs (3 to 9 atoms): 7 to 62 s each on 4 vCPUs (AMD EPYC).", "def2-TZVPD single points in PySCF, in four functionals in SMD water, and in ωB97M-V also in C-PCM and a vacuum, 4 runs (3 to 19 atoms): 18 to 340 s each on 4 vCPUs (AMD EPYC, Intel Xeon)."]}